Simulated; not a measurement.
{"material": "amorphous Al₅₅Si₃₂Ti₁₃ oxide", "family": "silicate glasses and oxynitrides", "design": {"base": "Al", "second": "Si", "second_percent": 32, "third": "Ti", "third_percent": 13, "fourth": null, "fourth_percent": 0, "nitrogen": 0}, "nominal_atomic_percent": {"Al": 20.18, "O": 63.3, "Si": 11.74, "Ti": 4.77}, "method": "One cell of this glass, which learned potentials quenched from the melt and DFT then relaxed. One cell's values scatter about the glass's. Springs kept the hot anions from pairing. So fast a quench leaves more disorder than a real glass has, and the composition may really crystallise or unmix. VASP then calculated the cells in r²SCAN+rVV10 at one k-point, without spin. A cell counts as relaxed if no force is over 0.15 eV/Å. A learned potential proposes how the ions follow a strain or a field, and directions in which it slides are pinned. That can leave one cell's modulus a fifth too high. The moduli are Voigt's averages, an upper bound. Neighbours are counted within 1.32 times the cation's usual distance to its three nearest anions, and their means are over the cations. The mean bond length averages each kind of bond's median. The formation energy is from the elements' crystals and molecules, whose runs had their own cutoff and k-meshes, with no correction. The electrons' responses are plain r²SCAN's. The spectrum is of independent electrons on a finer mesh, with the empty bands raised by HSE06's shift. Tauc's line is fitted where α is 30,000 to 100,000 per cm, and no gap is given where it ends well below the cells' lowest transitions. The index is at 633 nm, from ε∞ in a finite field, with that spectrum's dispersion.", "check_against_measurements": {"summary": "Against measurements on dense films and bulk glasses of oxides and oxynitrides, this method's mean error, and its root-mean-square error in a change, were: density 1% low and 5% (45 cases); Young's modulus 18% low and 21% (29 cases); index 1% high and 3% (34 cases); dielectric constant κ 3% low and 37% (76 cases); Tauc gap 13% low and 23% (31 cases, and 1 with no value). Over amorphous materials of all sorts, they were 1% high and 2% for 50 bond lengths, and 1% high and 13% for 53 coordination numbers. No formation energy or thermal conductivity was compared.", "properties": {"density": {"bar": "met", "least_change_taken_as_resolved": "12%"}, "Young's modulus": {"bar": "missed, with an error in a change of 21% (23% among films), against a bar of 11% and 64% for predicting no change", "least_change_taken_as_resolved": "26%"}, "refractive index": {"bar": "missed, with an error in a change of 4.1% among films, against a bar of 3.5% and 19% for predicting no change", "least_change_taken_as_resolved": "7%"}, "dielectric constant κ": {"bar": "missed, with an error in a change of 37% (45% among films), against a bar of 15% and 90% for predicting no change", "least_change_taken_as_resolved": "45%"}, "Tauc gap": {"bar": "missed, with an error in a change of 23%, against a bar of 9% and 39% for predicting no change", "least_change_taken_as_resolved": "26%"}, "mean bond length": {"bar": "missed, with an error in a change of 2.7% among films, against a bar of 2% and 22% for predicting no change", "least_change_taken_as_resolved": "4%"}, "mean coordination number": {"bar": "missed, with an error in a change of 13% (15% among films), against a bar of 10% and 69% for predicting no change", "least_change_taken_as_resolved": "17%"}}}, "atoms_in_the_cell": {"Al": 20, "O": 62, "Si": 12, "Ti": 4}, "density_g_per_cm3": 2.738, "youngs_modulus_gpa": 88.344, "mean_coordination": 4.306, "mean_bond_length_angstrom": 1.748, "formation_energy_ev_per_atom": -3.1, "static_dielectric_constant": 6.515, "refractive_index": 1.636, "tauc_gap_ev": 4.994, "bulk_modulus_gpa": 53.279, "shear_modulus_gpa": 36.099, "electronic_dielectric_constant": 2.626, "hse06_gap_between_levels_at_gamma_ev": 4.392, "failures": [], "structure_from_the_learned_potential": {"cubic_cell_side_angstrom": 10.772, "positions_angstrom": {"Al": [[2.586, 0.518, 0.846], [3.577, 3.041, 2.324], [0.278, 1.399, 9.845], [8.082, 6.183, 7.802], [1.176, 9.215, 10.11], [7.596, 0.408, 8.308], [4.844, 0.408, 6.642], [6.322, 8.691, 8.487], [5.579, 2.841, 7.42], [6.311, 6.996, 3.593], [7.293, 3.327, 9.379], [9.674, 5.657, 5.041], [4.666, 0.174, 2.972], [2.889, 0.967, 8.671], [8.139, 0.915, 0.226], [5.099, 8.361, 1.0], [9.497, 3.659, 0.421], [7.79, 5.918, 10.645], [5.296, 10.624, 10.475], [8.038, 8.676, 1.504]], "O": [[9.912, 7.288, 5.475], [1.981, 0.089, 5.21], [3.699, 9.149, 3.245], [5.066, 10.122, 1.396], [6.464, 7.848, 2.034], [8.057, 10.354, 1.298], [3.711, 0.577, 10.226], [10.469, 1.35, 5.83], [1.474, 4.485, 7.77], [1.915, 3.55, 2.165], [4.668, 10.544, 4.941], [1.054, 8.352, 3.831], [5.234, 5.679, 4.271], [1.904, 2.654, 5.791], [3.408, 1.213, 2.244], [8.152, 0.946, 4.52], [5.953, 1.304, 3.193], [7.241, 3.328, 4.339], [6.628, 7.125, 7.871], [2.127, 7.84, 9.64], [7.232, 2.283, 7.992], [0.101, 4.565, 5.633], [6.284, 5.368, 0.453], [1.83, 2.357, 9.135], [1.247, 6.954, 1.469], [10.054, 2.936, 1.85], [9.389, 0.852, 9.77], [10.285, 8.886, 10.282], [4.096, 3.394, 3.939], [4.401, 3.605, 0.911], [3.637, 7.45, 1.317], [8.064, 7.665, 10.71], [4.233, 1.758, 7.718], [0.821, 1.569, 3.483], [8.317, 5.21, 6.335], [1.344, 0.012, 9.337], [1.89, 9.644, 1.035], [9.836, 9.821, 4.768], [0.849, 8.938, 6.501], [7.988, 2.789, 0.137], [8.577, 0.044, 6.946], [5.412, 8.853, 10.056], [5.927, 1.695, 5.899], [5.772, 8.202, 4.692], [10.244, 5.47, 3.368], [7.711, 6.063, 4.041], [3.145, 10.413, 7.427], [7.936, 9.402, 8.935], [9.288, 7.867, 2.369], [9.359, 7.164, 8.462], [10.501, 3.269, 9.751], [5.554, 3.704, 9.245], [3.283, 8.491, 5.782], [6.691, 0.721, 9.964], [9.248, 5.374, 0.718], [7.989, 4.959, 9.144], [5.314, 4.233, 6.255], [1.058, 1.443, 0.8], [1.515, 4.972, 10.332], [2.823, 5.063, 5.6], [5.935, 10.248, 7.689], [4.03, 5.714, 10.006]], "Si": [[9.224, 0.333, 5.553], [0.761, 2.455, 2.142], [2.256, 9.668, 6.29], [1.198, 3.876, 9.219], [4.393, 8.951, 4.726], [1.099, 1.448, 5.06], [10.763, 8.556, 5.121], [9.034, 8.343, 9.48], [6.773, 1.757, 4.48], [4.228, 4.572, 4.99], [1.526, 4.21, 6.165], [5.024, 4.57, 10.575]], "Ti": [[10.241, 6.44, 1.982], [6.926, 4.842, 5.148], [2.547, 6.487, 10.684], [2.145, 8.342, 2.358]]}}, "structure_relaxed_by_dft": {"cubic_cell_side_angstrom": 10.77, "positions_angstrom": {"Al": [[2.582, 0.526, 0.849], [3.571, 3.041, 2.322], [0.261, 1.403, 9.843], [8.1, 6.18, 7.805], [1.185, 9.225, 10.11], [7.63, 0.405, 8.328], [4.842, 0.4, 6.655], [6.323, 8.685, 8.485], [5.581, 2.825, 7.428], [6.341, 6.987, 3.605], [7.308, 3.324, 9.375], [9.626, 5.664, 4.967], [4.666, 0.168, 2.964], [2.877, 0.972, 8.671], [8.129, 0.919, 0.23], [5.111, 8.35, 1.008], [9.479, 3.658, 0.451], [7.781, 5.924, 10.644], [5.288, 10.613, 10.468], [8.046, 8.682, 1.517]], "O": [[9.902, 7.281, 5.438], [1.983, 0.092, 5.221], [3.72, 9.158, 3.242], [5.073, 10.113, 1.392], [6.48, 7.835, 2.042], [8.073, 10.361, 1.307], [3.702, 0.574, 10.227], [10.461, 1.354, 5.831], [1.4, 4.492, 7.753], [1.906, 3.546, 2.155], [4.667, 10.544, 4.953], [1.081, 8.349, 3.828], [5.245, 5.693, 4.299], [1.891, 2.671, 5.791], [3.407, 1.216, 2.244], [8.139, 0.93, 4.536], [5.944, 1.308, 3.2], [7.243, 3.331, 4.363], [6.647, 7.121, 7.868], [2.154, 7.868, 9.621], [7.236, 2.272, 7.997], [0.076, 4.582, 5.568], [6.274, 5.371, 0.453], [1.816, 2.372, 9.123], [1.258, 6.98, 1.433], [10.035, 2.917, 1.869], [9.36, 0.857, 9.74], [10.298, 8.874, 10.295], [4.092, 3.421, 3.928], [4.386, 3.598, 0.899], [3.646, 7.431, 1.32], [8.07, 7.667, 10.722], [4.228, 1.752, 7.729], [0.836, 1.553, 3.482], [8.319, 5.194, 6.348], [1.33, 0.022, 9.331], [1.905, 9.648, 1.024], [9.851, 9.823, 4.755], [0.855, 8.919, 6.49], [7.975, 2.784, 0.146], [8.591, 0.018, 6.957], [5.418, 8.84, 10.058], [5.918, 1.696, 5.908], [5.801, 8.208, 4.687], [10.25, 5.469, 3.307], [7.734, 6.039, 4.07], [3.142, 10.404, 7.438], [7.938, 9.393, 8.948], [9.299, 7.87, 2.377], [9.375, 7.153, 8.478], [10.486, 3.267, 9.78], [5.563, 3.696, 9.243], [3.298, 8.483, 5.781], [6.689, 0.71, 9.968], [9.233, 5.372, 0.71], [7.98, 4.961, 9.144], [5.302, 4.226, 6.263], [1.049, 1.44, 0.795], [1.491, 4.996, 10.322], [2.806, 5.08, 5.603], [5.94, 10.241, 7.695], [4.027, 5.707, 9.98]], "Si": [[9.225, 0.321, 5.558], [0.753, 2.445, 2.145], [2.263, 9.658, 6.29], [1.17, 3.889, 9.214], [4.411, 8.948, 4.727], [1.1, 1.45, 5.065], [10.769, 8.549, 5.105], [9.041, 8.338, 9.491], [6.768, 1.755, 4.491], [4.217, 4.585, 4.999], [1.488, 4.228, 6.144], [5.02, 4.566, 10.565]], "Ti": [[10.249, 6.457, 1.933], [6.919, 4.831, 5.197], [2.55, 6.501, 10.655], [2.156, 8.335, 2.348]]}}, "run_times": ["melt and quench on the learned potential PET-MAD-S 1.6 (with VASP's single points, to correct its pressure), 6 runs (98 to 101 atoms): 5,564 to 8,559 s each on 4 vCPUs (AMD EPYC, Intel Xeon).", "r²SCAN+rVV10 relaxation in VASP, 6 runs (98 to 101 atoms): 203 to 602 s each on 16 vCPUs (AMD EPYC, Intel Xeon).", "r²SCAN response to a field in VASP, 4 runs (98 to 101 atoms): 865 to 1,638 s each on 16 vCPUs (AMD EPYC, Intel Xeon).", "r²SCAN+rVV10 force constants in VASP, 4 runs (98 to 101 atoms): 443 to 743 s each on 16 vCPUs (AMD EPYC, Intel Xeon).", "r²SCAN+rVV10 elastic constants in VASP, 6 runs (98 to 101 atoms): 613 to 1,059 s each on 16 vCPUs (AMD EPYC, Intel Xeon).", "HSE06 levels in VASP, 4 runs (98 to 101 atoms): 89 to 204 s each on 16 vCPUs (AMD EPYC).", "r²SCAN optical spectrum in VASP, 4 runs (98 to 101 atoms): 478 to 765 s each on 16 vCPUs (AMD EPYC, Intel Xeon).", "r²SCAN response to a field in VASP (again, by damped steps, as the Born charges had missed their sum rule) (98 atoms): 1,189 s on 16 vCPUs (Intel Xeon)."]}